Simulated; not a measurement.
{"formula": "Sr2Pd7ZnP3", "space_group": "I-4m2", "property": "orbital make-up of the electronic states", "method": {"name": "r²SCAN, with Löwdin's projections of the states", "program": "our DFT code", "known_error": "In our tests on 61 crystals, our DFT code and VASP agreed within 0.05 eV on a centre and 1 point on a share nine times in ten, but another choice of orbitals often changes a share by 10 to 60% of itself, and typically moves a centre by 0.1 eV, or by 0.3 for an early metal's d and 0.7 for a metal's p."}, "notes": ["Our DFT code projects the states on free atoms' orbitals, made orthogonal by Löwdin's method, and our own script averages over energy, so counts and shares are approximate.", "A shell's centre is the mean energy of the middle 80% of its filled states, over all its element's atoms, and its marks are the means around their 10% and 90% points. Its count includes its share of the bonds, so a formally empty shell has one too.", "In our tests against measurement (in arXiv:1505.05245 and arXiv:2007.11150), r²SCAN put the d states of Zn and Cd 1.6 to 3.2 eV too high.", "Energies are from the Fermi level, and states are counted down to −12 eV, or −17 for Zn 3d and P 3p. A shell may have gaps between its marks, so its centre is a mean and needn't be a level. Weight in a distant band can pull a mark far out, and the centre too.", "Densities of states are of both spins, and are converged to about 5%, except beside narrow peaks and in dips. Those at the Fermi level are averaged over about 0.1 eV, so beside a steep edge they take in its tail.", "The rest of the states lies in shells that aren't named, such as most elements' outer s, or in no orbital, as between the atoms. Most metals' empty p shells aren't projected on, so their neighbours' counts and shares take in part of that weight.", "The empty d shell of Sr is projected on for the shares, and not for the counts.", "The d shell of Sr is wide enough to take in part of the neighbours' states, so its weight at the Fermi level can be too high."], "structure": {"cell": {"a": 4.177, "c": 26.049}, "sites": [["Sr", "4e", 0, 0, 0.3381], ["Pd", "2a", 0, 0, 0], ["Pd", "4e", 0, 0, 0.2081], ["Pd", "4f", 0, 0.5, 0.0671], ["Pd", "4f", 0, 0.5, 0.5679], ["Zn", "2b", 0, 0, 0.5], ["P", "2c", 0, 0.5, 0.25], ["P", "4e", 0, 0, 0.1159]], "relaxed_in": "r²SCAN", "starting_structure": "a calculated one, made by putting other elements into a structure from the Materials Project or the Crystallography Open Database and relaxing it with the learned potential PET-OMat"}, "values": {"filled_shells": {"Pd 4d": {"electrons_per_atom": 9.4, "centre_eV": -3.11, "lower_mark_eV": -5.2, "upper_mark_eV": -1.4}, "Zn 3d": {"electrons_per_atom": 10.0, "centre_eV": -7.0, "lower_mark_eV": -7.1, "upper_mark_eV": -6.5}, "P 3p": {"electrons_per_atom": 3.9, "centre_eV": -3.68, "lower_mark_eV": -5.7, "upper_mark_eV": -0.5}}, "states_at_the_fermi_level_per_eV_per_atom": 0.39, "mean_states_per_eV_per_atom_in_ranges_from_the_fermi_level": {"−1.5 to 0 eV": 0.64, "−0.3 to 0 eV": 0.45, "0 to 0.3 eV": 0.34, "0 to 1.5 eV": 0.29}, "shares_at_the_fermi_level_percent": {"Pd 4d": 48, "P 3p": 31, "Sr 4d": 8, "the rest": 12}, "states_at_the_fermi_level_per_eV_per_atom_of_its_element": {"Sr 4d": 0.21, "Pd 4d": 0.35, "Zn 3d": 0.005, "P 3p": 0.52}}, "ground_state": {"method": "r²SCAN", "program": "our DFT code", "energy_above_hull_meV_per_atom": 15, "magnetic_order": "none"}, "notes_on_the_results": {"notes": ["Within 1.5 eV of the Fermi level the density of states, per eV and atom and averaged over about 0.1 eV, is highest (1.05) at the lower end of that range. Within 1.5 eV of the Fermi level it is lowest (0.22) at +1.10 eV."]}, "run_times": {"this_property": ["Our DFT code, r²SCAN single point with density of states, 2 runs (13 atoms, 9×9×9 k-mesh, 16×16×16 k-mesh for the density of states): 88 to 98 s each on 16 vCPUs (AMD EPYC).", "Of these, the runs added for the analysis of the shells (methods run: r²SCAN) used 23 vCPU-minutes.", "Of these, the runs added for the analysis of the Fermi level (methods run: r²SCAN) used 26 vCPU-minutes.", "A calculation may also rest on runs that weren't added for it."]}}